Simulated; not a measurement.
{"formula": "ScAl2Ge", "space_group": "P4/mmm", "property": "electric field gradients and quadrupole couplings", "method": {"name": "r²SCAN", "program": "dft", "known_error": "In our tests on 74 crystals, 83 quadrupole couplings of various elements lay typically 10% from the measured ones, and within 25% four times in five, though small ones can be far off."}, "notes": ["The gradients are for atoms at rest. Vzz is the tensor's principal value of largest size. A coupling is the size of eQVzz/h, for the isotope's tabulated quadrupole moment Q (Stone, IAEA, INDC(NDS)-0833, 2021)."], "caution": "Some of these results are doubtful; see the notes after them.", "structure": {"cell": {"a": 3.995, "c": 4.325}, "sites": [["Sc", "1a", 0, 0, 0], ["Al", "2e", 0, 0.5, 0.5], ["Ge", "1c", 0.5, 0.5, 0]], "relaxed_in": "r²SCAN", "starting_structure": "a calculated one from the Alexandria database"}, "values": {"sites": {"Sc": {"Vzz_1e21_V_per_m2": 0.18, "asymmetry": 0.0, "isotope": "45Sc", "quadrupole_coupling_size_MHz": 0.97, "highest_NQR_line_MHz": 0.208}, "Al": {"Vzz_1e21_V_per_m2": -1.67, "asymmetry": 0.57, "Vzz_axis": "at right angles to c", "isotope": "27Al", "quadrupole_coupling_size_MHz": 5.92, "highest_NQR_line_MHz": 1.68}, "Ge": {"Vzz_1e21_V_per_m2": 12.9, "asymmetry": 0.0, "isotope": "73Ge", "quadrupole_coupling_size_MHz": 60.9, "highest_NQR_line_MHz": 10.1}}}, "ground_state": {"method": "r²SCAN", "program": "dft", "energy_above_hull_meV_per_atom": 79, "magnetic_order": "none"}, "notes_on_the_results": {"notes": ["By Löwdin's projections, Al's p orbital along the axis of Vzz holds 0.79 electrons, and the two across it 0.68 each on average. These counts move charge from anions to cations, so they compare only between sites with like neighbours, and to about 0.03 electron. In our tests an imbalance of under 0.2 electron followed the gradient poorly.", "At Sc and Ge, a coarser mesh of k-points may change the gradient by up to a quarter, or by 0.04 × 10²¹ V/m² where it is small.", "The remaining notes are on the crystal's structure and ground state.", "Another structure of this formula, one from Alexandria in space group I4/mmm, lies 35 meV per atom below the crystal."]}, "run_times": {"this_property": ["r²SCAN single point with electric field gradients (4 atoms, 14,112 k-points): 9 s on 16 vCPUs (Intel Xeon).", "r²SCAN single point with electric field gradients (4 atoms, 5,780 k-points): 14 s on 4 vCPUs (Intel Xeon).", "r²SCAN single point (4 atoms, 3,042 k-points): 14 s on 4 vCPUs (Intel Xeon).", "Together these used 4.3 vCPU-minutes."]}}